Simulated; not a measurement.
{"material": "amorphous SiO₂/largely crystalline HfO₂ with an oxide layer of 50% Ge and 50% Nb", "family": "dipole layers between amorphous silica and largely crystalline hafnia", "design": {"dopant": "Nb", "codopant": "Ge", "share": 50}, "added_cations_1e14_per_cm2": {"Ge": 3.63, "Nb": 3.63}, "method": "Learned potentials made this structure. NEP89 quenched the two films, and PET-MAD relaxed them, and then, with every mass set to 25 u, melted the middle of the stack at 5000 K, held it at 3200 K for 4.5 ps, cooled it to 1400 K in 9 ps and then to 100 K, and relaxed it. r²SCAN at 500 eV (PAW, Γ point, dipole correction) then relaxed it for up to 12 steps, towards 0.12 eV/Å. Atoms tagged 0 stayed where the potentials put them, and those tagged 2 moved as one body. The undoped stacks' and crystalline oxides' values were calculated beforehand in the DFT code, with the same PAW files. A threshold shift is the vacuum step of a blank, which is the same stack with a layer of HfO₂, less this stack's.", "check_against_measurements": "This method missed its check: for six elements, differences between mean shifts were 0.32 V off, where 0.25 was allowed and predicting no change gives 0.44. That supports a large change's direction, and not its size. The other quantities are unchecked. No measured shift was compared for Ge. No measured shift was compared for Nb.", "limits": "There is no silicon channel, gate metal or fixed charge, and the layer was put at the interface by hand. The potentials have no explicit long-range electrostatics. PET-MAD's energies favour large dipoles more than r²SCAN's do, so it probably exaggerates differences between layers. The slab's free faces can set its gap. The melt's height is fixed by an assumed volume for each oxide, which the added thickness mostly repeats.", "note": "This is one small glass. Its step scatters from glass to glass by 0.6 to 1.2 V, depending on the layer, so only the mean of many is a prediction. A state's shares are as the DFT code divides it among the atoms, and another division would give other shares.", "zero_of_the_shifts": "The blank only adds HfO₂ to HfO₂, which should shift nothing, yet its vacuum step lies 0.26 ± 0.05 V from that of the stack with no layer, for an unknown cause. So the zero of these shifts is unsure by about that much, and those from the blank were mostly more negative than the measured ones. This layer's mean shift is negative from the blank and positive from the stack with no layer, so the calculation doesn't show which way it moves a threshold.", "threshold_shift_of_all_cells_V": {"mean": -0.135, "standard_error": 0.064, "cells": 125, "mean_from_the_stack_with_no_layer": 0.124}, "r2SCAN": {"vacuum_step_hafnia_less_silica_eV": -0.625, "slab_gap_eV": 2.978, "highest_filled_state_shares": {"O": 0.94, "Si": 0.0, "Hf": 0.06, "Nb": 0.0, "Ge": 0.0}, "lowest_empty_state_shares": {"O": 0.33, "Si": 0.01, "Hf": 0.03, "Nb": 0.61, "Ge": 0.02}, "threshold_shift_V": -0.79, "largest_force_left_eV_per_angstrom": 0.114, "dopants": {"Ge": {"effective_coordination_number": 4.14, "oxygen_bond_angstrom": 1.766, "share_of_its_oxygens_on_Si": 0.0, "share_of_its_oxygens_on_Hf": 0.88}, "Nb": {"effective_coordination_number": 4.15, "oxygen_bond_angstrom": 1.886, "share_of_its_oxygens_on_Si": 0.24, "share_of_its_oxygens_on_Hf": 0.59}}, "Si_O_Si_bridges": 44, "oxygens_on_one_Si": 8, "O_O_bonds": 0}, "structure_from_the_learned_potentials": {"cell_angstrom": [10.5, 10.5, 29.0], "elements": "O O O O O Si Si O Si Si Si O Si Si O O O Si O Si Si O O Si Si Si O O O O O Si O O O O O O O O Si O O O Si O O O O O O O O Si O O O Si Si O Si Si Si O Si O Si O O O O O Hf O O O Hf O Hf O O O O O O O Hf O O O Hf Hf O O O O Hf O O O O O O Hf Hf O Hf O Hf O O Hf O O Hf Hf O O Hf O Hf O Hf O Hf O Hf O O Hf O Hf O O Hf O O O O O O O Hf Hf Nb Ge O O O O O Nb Ge Ge O O O Nb O Ge O O O O O O O O O Nb", "tags": "10101100000011110010110100110001001100111010000101011100101101001011011021122222121211221221222121211111111222211122211221121112221212122121121111111111111111111111111111", "positions_angstrom": [[0.766, 7.868, 11.139], [6.463, 9.793, 5.034], [8.579, 5.97, 12.036], [7.145, 3.904, 5.414], [5.193, 4.836, 12.708], [9.334, 0.719, 8.802], [5.062, 9.721, 5.872], [4.737, 3.018, 5.958], [2.286, 0.317, 5.951], [1.471, 7.931, 7.22], [6.609, 5.971, 8.307], [3.157, 4.156, 7.688], [1.648, 6.495, 11.439], [9.64, 5.357, 13.108], [1.235, 8.1, 8.773], [8.726, 1.971, 15.563], [5.326, 6.929, 7.932], [5.747, 4.28, 6.149], [2.89, 6.724, 12.456], [3.699, 2.698, 7.147], [0.68, 9.011, 9.957], [4.892, 3.495, 10.49], [3.79, 0.089, 5.315], [5.757, 3.589, 11.837], [8.681, 3.822, 5.982], [6.807, 9.943, 8.301], [9.822, 9.839, 9.566], [4.074, 9.089, 10.511], [4.597, 8.189, 5.762], [6.177, 4.528, 7.7], [0.676, 4.201, 8.326], [3.94, 2.364, 9.866], [8.748, 3.639, 7.602], [8.982, 10.395, 5.094], [0.675, 5.772, 12.624], [6.93, 5.925, 9.885], [1.889, 9.407, 6.663], [8.011, 6.479, 7.586], [9.802, 2.113, 9.507], [7.694, 0.725, 8.787], [2.121, 4.355, 8.999], [4.516, 2.015, 8.366], [5.656, 2.269, 12.7], [9.978, 0.842, 7.31], [9.97, 1.032, 5.695], [5.452, 10.163, 7.411], [8.366, 7.775, 5.271], [2.037, 5.609, 10.094], [2.732, 6.909, 6.968], [1.687, 10.23, 10.276], [0.962, 0.732, 5.087], [3.726, 2.666, 16.033], [3.825, 1.119, 10.857], [3.077, 10.218, 11.076], [9.45, 2.54, 5.335], [2.49, 1.681, 6.825], [5.71, 7.7, 11.899], [7.912, 9.303, 5.612], [5.634, 9.021, 10.97], [6.517, 9.029, 9.61], [9.066, 6.73, 6.326], [8.004, 5.117, 10.793], [4.341, 6.862, 6.622], [4.889, 5.607, 5.718], [6.411, 0.868, 13.022], [9.337, 5.275, 5.644], [9.765, 3.604, 8.845], [6.049, 10.273, 11.885], [0.046, 7.358, 6.656], [2.45, 3.013, 9.843], [9.293, 4.661, 9.961], [7.828, 9.237, 7.246], [9.633, 9.366, 22.426], [0.941, 2.462, 16.461], [2.726, 9.914, 12.626], [0.246, 0.616, 22.147], [6.965, 7.616, 23.518], [5.813, 2.366, 23.957], [4.374, 2.364, 22.437], [3.005, 9.358, 23.899], [4.091, 0.993, 18.18], [0.561, 5.866, 23.963], [9.627, 5.432, 19.892], [5.814, 5.869, 23.957], [3.532, 4.04, 18.196], [6.26, 2.041, 16.936], [6.965, 4.117, 23.523], [3.004, 5.861, 23.911], [1.545, 5.892, 16.543], [0.247, 4.114, 22.15], [9.63, 2.366, 22.429], [2.456, 4.119, 19.862], [2.968, 0.614, 21.952], [5.494, 4.114, 22.141], [3.005, 2.356, 23.916], [1.191, 1.745, 13.385], [9.632, 5.866, 22.426], [4.028, 2.468, 20.312], [0.562, 2.363, 23.966], [8.011, 1.093, 12.944], [7.062, 5.779, 20.454], [6.621, 6.69, 14.319], [6.772, 2.271, 19.746], [5.124, 2.707, 18.603], [1.987, 6.375, 14.502], [9.396, 9.496, 20.337], [1.762, 9.037, 16.746], [5.495, 7.612, 22.131], [4.376, 5.862, 22.436], [2.971, 7.602, 21.951], [8.252, 2.37, 23.895], [0.283, 6.06, 18.315], [1.633, 9.27, 20.059], [4.194, 5.778, 20.257], [1.713, 7.611, 23.536], [1.712, 4.111, 23.542], [8.221, 4.116, 21.938], [8.746, 3.225, 17.94], [3.173, 7.734, 19.781], [8.221, 0.62, 21.938], [6.962, 0.617, 23.52], [1.484, 8.307, 14.929], [2.89, 0.535, 19.772], [8.252, 9.367, 23.887], [9.579, 1.829, 13.839], [9.372, 2.377, 20.25], [0.118, 2.15, 18.327], [2.969, 4.104, 21.958], [0.562, 9.364, 23.964], [4.378, 9.362, 22.429], [7.283, 7.656, 16.83], [1.714, 0.612, 23.538], [0.966, 4.116, 18.34], [0.249, 7.617, 22.142], [8.101, 4.109, 19.816], [5.814, 9.366, 23.95], [8.253, 5.87, 23.89], [1.567, 2.181, 19.782], [8.223, 7.614, 21.935], [4.146, 9.455, 20.312], [6.248, 4.512, 18.427], [5.492, 0.616, 22.135], [4.683, 0.813, 16.068], [8.008, 0.624, 19.852], [2.259, 3.781, 16.414], [6.203, 8.69, 17.774], [3.923, 6.728, 14.769], [9.438, 6.207, 14.492], [5.178, 9.488, 16.672], [9.15, 5.82, 17.145], [5.76, 0.491, 14.442], [7.988, 6.214, 15.794], [0.113, 9.598, 19.093], [7.72, 2.952, 16.535], [6.889, 9.798, 18.911], [7.264, 4.464, 15.745], [9.54, 3.78, 13.338], [1.617, 0.105, 14.017], [7.283, 3.813, 11.392], [5.757, 5.908, 19.399], [9.434, 0.459, 18.38], [2.969, 8.121, 17.845], [0.167, 8.244, 17.913], [2.157, 4.359, 14.66], [10.34, 10.389, 14.392], [5.283, 7.454, 18.72], [1.339, 0.196, 18.091], [2.715, 0.089, 15.612], [1.792, 6.153, 19.715], [5.104, 6.588, 13.323]]}, "structure_after_r2SCAN": {"cell_angstrom": [10.5, 10.5, 29.0], "elements": "O O O O O Si Si O Si Si Si O Si Si O O O Si O Si Si O O Si Si Si O O O O O Si O O O O O O O O Si O O O Si O O O O O O O O Si O O O Si Si O Si Si Si O Si O Si O O O O O Hf O O O Hf O Hf O O O O O O O Hf O O O Hf Hf O O O O Hf O O O O O O Hf Hf O Hf O Hf O O Hf O O Hf Hf O O Hf O Hf O Hf O Hf O Hf O O Hf O Hf O O Hf O O O O O O O Hf Hf Nb Ge O O O O O Nb Ge Ge O O O Nb O Ge O O O O O O O O O Nb", "tags": "10101100000011110010110100110001001100111010000101011100101101001011011021122222121211221221222121211111111222211122211221121112221212122121121111111111111111111111111111", "positions_angstrom": [[0.899, 7.934, 11.149], [6.463, 9.793, 5.034], [8.686, 6.038, 11.999], [7.145, 3.904, 5.414], [5.251, 4.805, 12.769], [9.348, 0.728, 8.811], [5.062, 9.721, 5.872], [4.737, 3.018, 5.958], [2.286, 0.317, 5.951], [1.471, 7.931, 7.22], [6.609, 5.971, 8.307], [3.157, 4.156, 7.688], [1.774, 6.545, 11.416], [9.768, 5.424, 13.054], [1.22, 8.099, 8.766], [8.995, 2.044, 15.47], [5.326, 6.929, 7.932], [5.747, 4.28, 6.149], [3.029, 6.746, 12.41], [3.699, 2.698, 7.147], [0.753, 9.048, 9.953], [4.955, 3.518, 10.496], [3.79, 0.089, 5.315], [5.816, 3.592, 11.854], [8.681, 3.822, 5.982], [6.807, 9.943, 8.301], [9.886, 9.885, 9.603], [4.171, 9.093, 10.52], [4.597, 8.189, 5.762], [6.177, 4.528, 7.7], [0.676, 4.201, 8.326], [3.986, 2.399, 9.875], [8.748, 3.639, 7.602], [8.982, 10.395, 5.094], [0.803, 5.817, 12.577], [6.949, 5.934, 9.881], [1.889, 9.407, 6.663], [8.011, 6.479, 7.586], [9.81, 2.127, 9.511], [7.706, 0.719, 8.79], [2.13, 4.365, 8.997], [4.516, 2.015, 8.366], [5.756, 2.23, 12.654], [9.978, 0.842, 7.31], [9.97, 1.032, 5.695], [5.452, 10.163, 7.411], [8.366, 7.775, 5.271], [2.085, 5.646, 10.054], [2.732, 6.909, 6.968], [1.81, 10.246, 10.181], [0.962, 0.732, 5.087], [4.007, 2.703, 15.966], [3.914, 1.136, 10.844], [3.168, 10.234, 11.04], [9.45, 2.54, 5.335], [2.49, 1.681, 6.825], [5.833, 7.68, 11.895], [7.912, 9.303, 5.612], [5.73, 9.002, 10.978], [6.569, 8.998, 9.589], [9.066, 6.73, 6.326], [8.045, 5.164, 10.799], [4.341, 6.862, 6.622], [4.889, 5.607, 5.718], [6.589, 0.871, 12.97], [9.337, 5.275, 5.644], [9.765, 3.613, 8.843], [6.189, 10.254, 11.865], [0.046, 7.358, 6.656], [2.491, 3.044, 9.864], [9.307, 4.683, 9.942], [7.828, 9.237, 7.246], [9.973, 9.367, 22.396], [1.252, 2.467, 16.434], [2.791, 9.944, 12.582], [0.586, 0.618, 22.117], [7.305, 7.617, 23.488], [6.153, 2.367, 23.927], [4.714, 2.365, 22.407], [3.345, 9.359, 23.869], [4.393, 1.038, 18.133], [0.901, 5.868, 23.933], [9.944, 5.426, 19.847], [6.154, 5.871, 23.927], [3.844, 4.047, 18.157], [6.552, 2.06, 16.896], [7.305, 4.118, 23.493], [3.344, 5.862, 23.881], [1.797, 5.924, 16.509], [0.587, 4.116, 22.12], [9.97, 2.368, 22.399], [2.779, 4.145, 19.831], [3.308, 0.616, 21.922], [5.834, 4.115, 22.111], [3.345, 2.358, 23.886], [1.392, 1.826, 13.378], [9.972, 5.868, 22.396], [4.366, 2.474, 20.281], [0.902, 2.365, 23.936], [8.177, 1.148, 12.835], [7.374, 5.771, 20.455], [6.806, 6.648, 14.306], [7.104, 2.288, 19.713], [5.451, 2.729, 18.582], [2.143, 6.414, 14.477], [9.721, 9.506, 20.309], [2.095, 9.063, 16.743], [5.835, 7.614, 22.101], [4.716, 5.864, 22.406], [3.311, 7.603, 21.921], [8.592, 2.371, 23.865], [0.588, 6.082, 18.288], [1.954, 9.286, 20.042], [4.521, 5.779, 20.219], [2.053, 7.613, 23.506], [2.052, 4.112, 23.512], [8.561, 4.117, 21.908], [9.062, 3.23, 17.9], [3.489, 7.742, 19.757], [8.561, 0.622, 21.908], [7.302, 0.618, 23.49], [1.674, 8.354, 14.945], [3.225, 0.555, 19.749], [8.592, 9.368, 23.857], [9.757, 1.882, 13.723], [9.701, 2.381, 20.212], [0.454, 2.167, 18.316], [3.309, 4.105, 21.928], [0.902, 9.365, 23.934], [4.718, 9.364, 22.399], [7.535, 7.711, 16.782], [2.054, 0.613, 23.508], [1.282, 4.139, 18.301], [0.589, 7.618, 22.112], [8.414, 4.118, 19.797], [6.154, 9.367, 23.92], [8.593, 5.871, 23.86], [1.898, 2.211, 19.761], [8.563, 7.615, 21.905], [4.466, 9.472, 20.266], [6.574, 4.536, 18.398], [5.832, 0.617, 22.105], [4.942, 0.841, 16.036], [8.345, 0.644, 19.828], [2.547, 3.809, 16.373], [6.479, 8.74, 17.759], [4.072, 6.809, 14.749], [9.636, 6.261, 14.451], [5.421, 9.522, 16.674], [9.424, 5.868, 17.112], [6.028, 0.484, 14.422], [8.226, 6.239, 15.796], [0.44, 9.615, 19.07], [8.012, 2.977, 16.514], [7.208, 9.839, 18.87], [7.525, 4.485, 15.74], [9.679, 3.842, 13.242], [1.789, 0.177, 14.016], [7.341, 3.874, 11.437], [6.089, 5.932, 19.375], [9.77, 0.471, 18.35], [3.282, 8.099, 17.817], [0.492, 8.262, 17.893], [2.399, 4.411, 14.624], [10.504, 10.438, 14.284], [5.61, 7.489, 18.726], [1.682, 0.219, 18.08], [2.981, 0.116, 15.564], [2.102, 6.168, 19.679], [5.275, 6.58, 13.352]]}, "run_times": ["melt and quench of 2 cells with the learned potential PET-MAD, 64 runs (170 atoms): 2,487 to 5,472 s each on 4 vCPUs (AMD EPYC, Intel Xeon).", "r²SCAN relaxation, 128 runs (170 atoms): 121 to 1,749 s each on 16 vCPUs (AMD EPYC, Intel Xeon).", "HSE06 single point, 4 runs (170 atoms): 461 to 986 s each on 16 vCPUs (AMD EPYC, Intel Xeon)."]}